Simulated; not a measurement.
{"material": "amorphous As₇Se₇₃S₂₀", "family": "selector and phase-change alloys", "design": {"base": "Se", "second": "S", "second_percent": 20, "third": "As", "third_percent": 7, "fourth": null, "fourth_percent": 0}, "nominal_atomic_percent": {"As": 7.0, "S": 20.0, "Se": 73.0}, "method": "A learned potential (a NEP) cooled 6 melts of about 100 atoms (starting temperature 1200 K) at 0.7 K/ps, under 0.3 GPa, and another, PET-MAD, annealed them. r²SCAN+rVV10 then relaxed each glass's atoms and volume at 0 K. The melts were cooled under a load, which was chosen to bring six trial glasses near their measured densities. So fast a quench leaves more disorder than a real glass has, and the composition may really crystallise or unmix. VASP then calculated the cells in r²SCAN+rVV10 at one k-point, without spin. A cell counts as relaxed if no force is over 0.15 eV/Å. A learned potential proposes how the ions follow a strain or a field, and directions in which it slides are pinned. That can leave one cell's modulus a fifth too high. The moduli are Voigt's averages, an upper bound. Neighbours are counted within 0.4 Å of the sum of their covalent radii but not across four-membered rings, and their means are over the atoms. The mean bond length averages each kind of bond's median. The formation energy is from the elements' crystals and molecules, whose runs had their own cutoff and k-meshes, with no correction. The electrons' responses are plain r²SCAN's. The spectrum is of independent electrons on a finer mesh, with the empty bands raised by HSE06's shift. Tauc's line is fitted where α is 100,000 to 400,000 per cm. The index is at 1550 nm, from that spectrum alone. The index leaves out the defects' absorption, below the Tauc gap or under 0.25 eV in r²SCAN. A nearly gapless cell's index can be a fifth from the others'.", "check_against_measurements": {"summary": "Against measurements on chalcogenide films and glasses, this method's mean error, and its root-mean-square error in a change, were: density 3% low and 4% (32 cases, and 1 with no value); Young's modulus 14% low and 20% (32 cases); index 7% high and 11% (18 cases); dielectric constant κ 4% high and 24% (8 cases, and 2 with no value); Tauc gap 22% low and 29% (27 cases). Over amorphous materials of all sorts, they were 1% high and 2% for 50 bond lengths, and 1% high and 13% for 53 coordination numbers. Between like materials the Tauc gap did no better than predicting no change. There were too few cases to judge dielectric constant κ. No formation energy or thermal conductivity was compared.", "properties": {"density": {"bar": "met", "least_change_taken_as_resolved": "10%"}, "Young's modulus": {"bar": "missed, with an error in a change of 20%, against a bar of 13% and 44% for predicting no change", "least_change_taken_as_resolved": "22%"}, "refractive index": {"bar": "missed, with an error in a change of 11%, against a bar of 3.5% and 22% for predicting no change", "least_change_taken_as_resolved": "13%"}, "mean bond length": {"bar": "missed, with an error in a change of 2.7% among films, against a bar of 2% and 22% for predicting no change", "least_change_taken_as_resolved": "4%"}, "mean coordination number": {"bar": "missed, with an error in a change of 13% (15% among films), against a bar of 10% and 69% for predicting no change", "least_change_taken_as_resolved": "17%"}}, "failed": {"Tauc gap, between like materials": "an error in a change of 29%, against a bar of 9% and 24% for predicting no change"}}, "remarks": ["Tauc's line is fitted to the cells' mean r²SCAN spectrum of independent electrons, raised by that much, where α is 100,000 to 400,000 cm⁻¹."], "density_g_per_cm3": {"mean": 3.816, "standard_error": 0.025, "cells": 6}, "youngs_modulus_gpa": {"mean": 11.445, "standard_error": 0.216, "cells": 6}, "refractive_index": {"mean": 2.529, "standard_error": 0.01, "cells": 4}, "static_dielectric_constant": {"mean": 7.452, "standard_error": 0.107, "cells": 4}, "tauc_gap_ev": {"mean": 1.567, "standard_error": 0.02, "cells": 4}, "mean_coordination": {"mean": 2.067, "standard_error": 0.006, "cells": 6}, "mean_bond_length_angstrom": {"mean": 2.314, "standard_error": 0.002, "cells": 6}, "formation_energy_ev_per_atom": {"mean": 0.082, "standard_error": 0.002, "cells": 6}, "reuss_lower_bound_on_youngs_modulus_gpa": 9.973, "neighbours": {"As": {"S": {"number": 0.81, "median_distance_angstrom": 2.281}, "Se": {"number": 2.19, "median_distance_angstrom": 2.428}}, "S": {"As": {"number": 0.283, "median_distance_angstrom": 2.281}, "S": {"number": 0.35, "median_distance_angstrom": 2.035}, "Se": {"number": 1.358, "median_distance_angstrom": 2.211}}, "Se": {"As": {"number": 0.21, "median_distance_angstrom": 2.428}, "S": {"number": 0.372, "median_distance_angstrom": 2.211}, "Se": {"number": 1.416, "median_distance_angstrom": 2.357}}}, "spectrum": {"note": "Near and below the gap it includes the defect states that so fast a quench leaves.", "photon_energy_ev": [0.6, 1.1, 1.6, 2.1, 2.6, 3.1, 3.6, 4.1, 4.6], "epsilon_2": [0.0, 0.0, 0.013, 1.217, 3.872, 5.794, 7.015, 7.42, 7.157]}, "notes_on_the_results": {"remarks": ["HSE06's highest filled and lowest empty levels at Γ, which may be a defect's, lie 1.80, 1.92, 1.78, 1.68 eV apart in the cells. It puts the six levels on each side of the gap 0.63 eV further apart, on average, than r²SCAN does.", "The cells' own indices are 2.531, 2.550, 2.535, 2.501, and those cells' mean density is 3.797 g/cm³."]}, "run_times": ["melt and quench on a learned NEP in LAMMPS, and an anneal on PET-MAD-S 1.6, 6 runs (98 to 102 atoms): 983 to 1,191 s each on 4 vCPUs (AMD EPYC).", "r²SCAN+rVV10 relaxation in VASP, 6 runs (98 to 102 atoms): 874 to 10,057 s each on 16 vCPUs (AMD EPYC, Intel Xeon).", "r²SCAN response to a field in VASP, 4 runs (98 to 102 atoms): 1,195 to 3,200 s each on 16 vCPUs (AMD EPYC, Intel Xeon).", "r²SCAN+rVV10 force constants in VASP, 4 runs (98 to 102 atoms): 750 to 1,534 s each on 16 vCPUs (AMD EPYC).", "r²SCAN+rVV10 elastic constants in VASP, 6 runs (98 to 102 atoms): 1,247 to 3,764 s each on 16 vCPUs (AMD EPYC).", "HSE06 levels in VASP, 4 runs (98 to 102 atoms): 189 to 258 s each on 16 vCPUs (AMD EPYC).", "r²SCAN optical spectrum in VASP, 4 runs (98 to 102 atoms): 730 to 1,911 s each on 16 vCPUs (AMD EPYC)."]}